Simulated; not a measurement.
{"formula": "CsKLiBr3", "space_group": "Cmcm", "property": "refractive index and optical absorption", "method": {"name": "r²SCAN+rVV10 by independent particles, moved to HSE06's gap, without excitons, local fields, phonons or spin–orbit coupling", "program": "dft", "known_error": "In our tests on 54 crystals with direct gaps over 1.2 eV, it missed the refractive index measured below the gap by 3% on average, while Abbe numbers were about a quarter too high, and absorption near the edge was often only half the measured."}, "notes": ["The onsets rest on HSE06's gap, which is too narrow in such halides, and leave out excitons, which lower a real edge and so take back part of that error. In our tests on five, that gap lay from 1.5 eV under the measured edge of absorption to 0.3 above it.", "The remaining notes are on the crystal's structure and ground state.", "The gap of a halide in r²SCAN+rVV10 is typically 25 to 35% too narrow, by our tests."], "caution": "Some of these results are doubtful; see the notes after them.", "structure": {"cell": {"a": 4.554, "b": 15.127, "c": 12.204}, "sites": [["Cs", "4c", 0, 0.2634, 0.25], ["K", "4a", 0, 0, 0], ["Li", "4c", 0, 0.5448, 0.25], ["Br", "4c", 0, 0.9526, 0.25], ["Br", "8f", 0, 0.3636, 0.5802]], "relaxed_in": "r²SCAN+rVV10", "starting_structure": "a calculated one from the Alexandria database"}, "values": {"refractive_index_at_long_wavelengths": 1.64, "electronic_permittivity": 2.69, "refractive_index_at_589_nm": 1.66, "refractive_index_at_589_nm_by_polarisation": {"along a": 1.67, "along b": 1.66, "along c": 1.66}, "birefringence_at_long_wavelengths": 0.004, "birefringence_at_589_nm": 0.004, "abbe_number": 39, "onset_of_direct_absorption_at_1_per_μm_eV": 5.73, "onset_above_band_gap_eV": 0.09, "onset_of_direct_absorption_at_10_per_μm_eV": 6.55, "direct_absorption_at_589_nm_per_μm": 0, "efficiency_of_an_ideal_solar_cell_0.5_μm_thick_by_direct_absorption_percent": 0.0}, "ground_state": {"method": "r²SCAN+rVV10", "program": "dft", "energy_above_hull_meV_per_atom": 28, "magnetic_order": "none"}, "notes_on_the_results": {"notes": ["Every transition is moved up by 0.62 eV, which makes the least direct gap 5.64 eV, as in HSE06. That is also its band gap.", "The transition across r²SCAN+rVV10's least direct gap, at Γ, is allowed: its Kane energy 2|p|²/m is 2.09 eV, as a mean over polarisations (6.3 along a, 0.00 along b and 0.00 along c). Another strong transition lies only 0.11 eV higher, and isn't counted.", "Some polarisation reaches 1 per μm at 5.66 eV, and at 5.80 eV all of them do, a spread of 0.14 eV. By axis, it is first reached at 5.66 eV along a, 5.76 eV along b and 5.80 eV along c.", "Up to 13 eV, the mean ε₂, smoothed by 0.1 eV, has peaks of 4.4 at 7.9 eV, 3.1 at 9.8 eV and 3.1 at 10.9 eV.", "Spin–orbit coupling, which is left out, narrows the least direct gap by 0.14 eV, and may move the onsets by as much."]}, "run_times": {"this_property": ["HSE06 single point with band energies (12 atoms, 12 k-points, bands at 3 k-points): 21 s on 16 vCPUs (Intel Xeon).", "r²SCAN+rVV10 single point with independent-particle optics (12 atoms, 48 k-points, 24-point k-mesh for the optics, 114 bands, k·p interpolation between the k-points): 39 s on 4 vCPUs (AMD EPYC).", "r²SCAN+rVV10 single point with independent-particle optics (12 atoms, 48 k-points, 1 k-point for the optics, 39 empty bands): 25 s on 4 vCPUs (AMD EPYC).", "Together these used 9.9 vCPU-minutes."]}}